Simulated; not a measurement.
{"step": "Ti(NH2)F* → Ti(NH)F* + H*", "face": "TiN(100)", "about": "Part of a network of reactions for the thermal atomic layer deposition of TiN on itself. The slab was cut from the crystal at rev-vdW-DF2's lattice (a = 4.230 Å), and is 6.4 Å thick, with its lowest 50% of atoms held and N and Ti outermost. In rev-vdW-DF2 it had the lowest surface energy of 6 endings with the film's own formula, of 6 low-index faces that aren't polar, each in its smallest cell. In rev-vdW-DF2's tests of this slab with Cl, CO and an adatom, a finer k-mesh than the energies' moved an energy of adsorption by up to 0.03 eV (1.4%), a wider cell (where the site was the same) by 0.010 eV (0.5%), and more held layers by 0.12 eV (6.2%), where the percentages are of those energies' mean size. Its low work function can bring the program's warning of density in the vacuum, but 7.5 Å more vacuum moved the energies of NH₃, NH₂ and Br by under 0.001 eV (0.1% of their binding). Vibrations are taken on a rigid slab, so by the reduced mass the stretch of a bond to one of its N, other than H's, can be a quarter or more too low.", "method": "Plane-wave PAW DFT in our DFT code. rev-vdW-DF2 made the structures and vibrations, from starts that learned potentials proposed, and r²SCAN+rVV10, optB88-vdW and RPBE are single points on those structures. optB88-vdW is close kin to rev-vdW-DF2, so their agreement shows little, and RPBE has no dispersion, so it binds large fragments too weakly. A star marks what is adsorbed. Each fragment is alone in its cell on a clean face, where a film that grows is crowded and rough. Energies are electronic, with no zero-point energy unless they say so. The slab is Ti48N48, with its lowest 48 atoms held, in a cell of 1.07 nm² by 22.5 Å, with a dipole correction. Its k-mesh is 2×2 shifted for structures and 3×3 for energies, which are extrapolated from a Gaussian smearing of 0.2 eV. Each energy had a search for lower electronic states. rev-vdW-DF2's also tested for a magnet, and the other methods have spin only where it found one. Wavenumbers are with the slab held still, so by the reduced mass the stretch of a bond to one of its atoms is too low, by up to about half where that atom is much the lighter. Reactants and products are each at their lowest found, and apart, from runs that aren't among those timed here. Atoms count as bonded within 1.22 times the sum of their covalent radii plus 0.1 Å, and hollows of different stacking aren't told apart.", "search": "The learned potential PET-MAD began 18 scans and 40 guesses with the bonds half made, and refined the lowest, which it also tried at 24 other places. Another learned potential climbed from 32 copies of the lowest tops. DFT tried 2 of the lowest paths, and a lower one may exist. Moves between sites and conformers are taken to be faster than the step. One calculator jumped between all these structures, which is the likely cause of any warning on its trajectory's energy.", "known_errors": ["Against 15 barriers of small molecules on Ru, Rh, Ir and NiAl, derived from measurements (three are those of functionals that match molecular beams, one of them RPBE), the mean absolute error was 0.41 eV (46% of the mean size) in rev-vdW-DF2, 0.50 (55%) in r²SCAN+rVV10, 0.35 (39%) in optB88-vdW and 0.16 (18%) in RPBE. On average rev-vdW-DF2 put the 7 from the gas 0.56 eV (77%) too low, the 5 splittings on the surface 0.29 eV (31%) too low and the 3 recombinations 0.28 eV (22%) too high. In rev-vdW-DF2, 29 differences between them of over 0.2 eV (0.87 on average) were 58% off, and 86% had the right sign. So rev-vdW-DF2 missed our pass mark (0.2 eV and 25%, with differences under 50% off and 85% right in sign). RPBE met it. Trends between faces are barely tested. No measured case had a halogen, a precursor or a large ligand, or was on Mo or a silicide.", "In all 26 whole reactions that were checked against tabulated enthalpies (of metal halides, carbonyls and RuO₄), all four methods put the way from the gaseous precursor to the film too far uphill, by a mean 1.6 to 1.9 eV a molecule (47% to 57% of the mean size). Their spread doesn't show this error, and how it's shared among the steps is unknown.", "A random 162 steps were searched again on PET-MAD alone, about three times as hard and from another seed. In rev-vdW-DF2 its top was over 0.1 eV lower (about 14% of a typical barrier) in 24, and that much higher in 11. Only 10 of the lower ones were converged saddles that lead to the products, and those were at most 0.5 eV lower.", "As a test of the program alone, VASP made r²SCAN+rVV10 single points on the same structures for 1099 steps of smaller fragments without spin. Its barriers differed from our DFT code's by a mean 0.004 eV (0.6% of their mean size), and by at most 0.03."], "outcome": "The top is a saddle that was converged on DFT's forces, with a negative curvature along its mode. DFT relaxations from its two sides gave the structures before and after it. Those could stop at 0.05 eV/Å, so either may be a shelf and no true minimum.", "top_above_the_reactants_eV": {"rev-vdW-DF2": 0.82, "r²SCAN+rVV10": 0.88, "optB88-vdW": 0.85, "RPBE": 0.85, "range": "0.06 eV, 7% of their mean size (0.06 eV without RPBE)"}, "reaction_energy_eV": {"rev-vdW-DF2": 0.72, "r²SCAN+rVV10": 0.59, "optB88-vdW": 0.62, "RPBE": 0.67, "range": "0.13 eV, 20% of their mean size (0.13 eV without RPBE)", "signs": "agree"}, "rates": {"about": "By transition-state theory, at kT/h over the highest in free energy of the top and the two sides, with no tunnelling, diffusion or count of equivalent paths. Where two fragments meet, a constant is per site, and is to be multiplied by both coverages. The adsorbate's atoms vibrate harmonically on a rigid slab, with imaginary modes and those under 50 cm⁻¹ raised to that, which understates the entropy of what is loosely bound.", "°C": [200, 300, 400], "forward": {"rev-vdW-DF2_zero_point_change_to_the_top_eV": -0.15, "rev-vdW-DF2_prefactor_over_the_top_at_300_°C_per_s": "4.7e+12", "log10_rate_constant_per_s": {"rev-vdW-DF2": [5.4, 6.7, 7.6], "r²SCAN+rVV10": [4.8, 6.2, 7.2], "optB88-vdW": [5.1, 6.5, 7.4], "RPBE": [5.1, 6.4, 7.4], "range": [0.6, 0.5, 0.4], "range_without_RPBE": [0.6, 0.5, 0.4]}}, "backward": {"rev-vdW-DF2_zero_point_change_to_the_top_eV": 0.02, "rev-vdW-DF2_prefactor_over_the_top_at_300_°C_per_s": "4.2e+12", "log10_rate_constant_per_s": {"rev-vdW-DF2": [11.3, 11.5, 11.7], "r²SCAN+rVV10": [9.4, 9.9, 10.3], "optB88-vdW": [9.9, 10.4, 10.7], "RPBE": [10.4, 10.8, 11.1], "range": [1.9, 1.6, 1.4], "range_without_RPBE": [1.9, 1.6, 1.4]}}}, "in_rev-vdW-DF2": {"apart": {"Ti(NH2)F*": "Ti to 1 N and 4 Ti; F to 1 Ti; N to 1 Ti", "Ti(NH)F*": "Ti to 1 N and 4 Ti; F to 1 Ti; N to 1 Ti", "H*": "H to 1 Ti"}, "along_the_path": {"before": {"eV_against_the_top_on_the_structures_mesh": -0.82, "parting_N3–H5_Å": 1.02, "bonded": "Ti to 1 N and 4 Ti; F to 1 Ti; N to 1 Ti"}, "top": {"eV_against_the_top_on_the_structures_mesh": 0.0, "parting_N3–H5_Å": 1.44, "bonded": "Ti to 1 N and 4 Ti; F to 1 Ti; N to 1 Ti"}, "after": {"eV_against_the_top_on_the_structures_mesh": -1.15, "parting_N3–H5_Å": 2.78, "bonded": "Ti to 1 N and 4 Ti; F to 1 Ti; N to 1 Ti; H to 1 Ti"}}, "at_the_top": {"bonds_to_the_slab_Å": {"Ti1–N(s)": [1.9], "Ti1–Ti(s)": [2.89, 2.92, 2.93, 3.03], "F2–Ti(s)": [2.23], "N3–Ti(s)": [2.26]}, "own_bonds_Å": {"Ti1–F2": 1.92, "Ti1–N3": 1.85, "N3–H4": 1.02, "Ti1–H5": 1.78}, "bader_charge_e": -0.29, "bader_charges_e": {"Ti1": 1.45, "F2": -0.76, "N3": -1.23, "H4": 0.36, "H5": -0.11}, "work_function_eV": {"clean": 3.17, "with_it": 3.39}, "d_band_centre_of_the_bonded_atoms_when_clean_eV": 0.79, "largest_move_of_a_slab_atom_Å": 0.17, "wavenumbers_cm-1": "1221i 119 144 154 199 207 267 344 526 559 695 750 859 1647 3446", "structure_Å": "Ti1 0.00 0.00 1.88; F2 0.48 -1.84 2.14; N3 -0.47 1.76 2.21; H4 -0.91 2.51 2.75; H5 -1.57 0.85 1.95; Ti(s) 0.51 -2.12 -0.07; Ti(s) -0.35 2.22 -0.01; Ti(s) 2.23 0.51 -0.12; Ti(s) -2.10 -0.37 -0.08; N(s) 0.08 0.05 -0.02"}}, "run_times": ["a search for a fragment's poses with the learned potential PET-MAD (101 atoms): 366 s on 16 vCPUs (Intel Xeon).", "a search for a step's saddles with the learned potential PET-MAD (101 atoms): 501 s on 16 vCPUs (Intel Xeon).", "rev-vdW-DF2 search for a saddle and its ends in our DFT code, with the learned potential PET-MAD choosing the steps (101 atoms): 727 s on 16 vCPUs (Intel Xeon).", "rev-vdW-DF2 relaxation of a slab in our DFT code (96 atoms): 72 s on 16 vCPUs (Intel Xeon).", "rev-vdW-DF2 single point on a slab in our DFT code, with a search for lower electronic states, 3 runs (96 to 101 atoms): 50 to 372 s each on 16 vCPUs (AMD EPYC, Intel Xeon).", "r²SCAN+rVV10 single point on a slab in our DFT code, with a search for lower electronic states, 2 runs (96 to 101 atoms): 131 to 185 s each on 16 vCPUs (AMD EPYC).", "optB88-vdW single point on a slab in our DFT code, with a search for lower electronic states, 2 runs (96 to 101 atoms): 72 to 105 s each on 16 vCPUs (Intel Xeon).", "RPBE single point on a slab in our DFT code, with a search for lower electronic states, 2 runs (96 to 101 atoms): 47 to 54 s each on 16 vCPUs (AMD EPYC, Intel Xeon).", "searches for saddles and their ends with a learned potential, and not DFT (101 atoms): 13 s on one shared H100.", "rev-vdW-DF2 force constants of an adsorbate by finite differences in our DFT code (101 atoms): 527 s on 16 vCPUs (Intel Xeon)."]}